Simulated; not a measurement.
{"formula": "Y5ZnAl4", "space_group": "P4/mmm", "property": "relaxed structure and formation energy", "method": {"name": "r²SCAN", "program": "dft", "known_error": "On alloys and other crystals with few anions or none in our tests, it missed measured formation enthalpies by 0.05 eV per atom and volumes by 1.5% on average. Its competing phases and elements may have used any of our builds. Put on one zero, their energies agreed within 0.13 meV per atom in nine of ten, but about one magnetic run in fifty ended in another state."}, "notes": ["A learned potential took the relaxation's first steps, and DFT finished it. No distortion of lower symmetry was looked for, except any that an order of spins or orbitals brings, so the crystal may be unstable against one.", "The hull is built from a list of measured and predicted phases of these elements, in the same method. Most of those were relaxed by a learned potential and then loosely by DFT, which in a few left the potential's cell as it was.", "In our tests the cohesive energies of 22 transition metals missed by 0.4 eV per atom on average, and a compound carries its elements' errors in proportion.", "The states at the Fermi level are averaged over about 0.1 eV.", "A label such as Y1 counts that element's sites, in the structure's order.", "The formation energy is relative to hcp Y (ferromagnetic in r²SCAN, unlike the real metal; the moments lower that metal by about 40 meV per Y atom), hcp Zn and fcc Al.", "Our list of phases has no other structure of this formula, so none was compared."], "values": {"formation_energy_eV_per_atom": -0.434, "energy_above_hull_meV_per_atom": 26, "cohesive_energy_eV_per_atom": 4.08, "band_gap_eV": 0.0, "states_at_fermi_level_per_eV_per_atom": 0.4, "unenhanced_sommerfeld_coefficient_mJ_per_K2_per_mol_of_atoms": 0.93, "density_g_per_cm3": 4.41, "volume_Å3_per_atom": 23.24, "magnetic_order": "none", "dimensions_of_bonding": 3, "is_polar": false, "nearest_neighbours_Å": {"Y–Zn": 3.08, "Y–Al": 3.12}, "neighbours": {"Y1": "8 Al at 3.12 Å and 6 Y (4 at 3.59 and 2 at 3.63 Å)", "Y2": "8 Al (4 at 3.12 and 4 at 3.13 Å) and 6 Y (4 at 3.59, 1 at 3.63 and 1 at 3.66 Å)", "Y3": "4 Zn at 3.08 Å, 4 Al at 3.12 Å and 6 Y (1 at 3.51, 4 at 3.59 and 1 at 3.66 Å)", "Zn": "8 Y at 3.08 Å [cube]", "Al1": "8 Y at 3.12 Å", "Al2": "8 Y (4 at 3.12 and 4 at 3.13 Å)"}, "shortest_distances_of_other_pairs_Å": {"Zn–Al": 3.57, "Zn–Zn": 3.59, "Al–Al": 3.59}, "lowest_mixture_of_other_formulas": [{"formula": "YAl", "space_group": "Pbcm", "share_of_atoms": 0.8, "formation_energy_eV_per_atom": -0.479, "structure_is_by_analogy": true}, {"formula": "YZn", "space_group": "Pm-3m", "share_of_atoms": 0.2, "formation_energy_eV_per_atom": -0.386}], "energy_above_that_mixture_meV_per_atom": 26}, "structure": {"cell": {"a": 3.586, "c": 18.076}, "sites": [["Y", "1a", 0, 0, 0], ["Y", "2g", 0, 0, 0.2008], ["Y", "2g", 0, 0, 0.403], ["Zn", "1d", 0.5, 0.5, 0.5], ["Al", "2h", 0.5, 0.5, 0.1002], ["Al", "2h", 0.5, 0.5, 0.3025]], "relaxed_in": "r²SCAN", "before_relaxation": {"source": "a calculated one from the Alexandria database", "space_group": "P4/mmm", "cell": {"a": 3.592, "c": 18.107}, "sites": [["Y", "1a", 0, 0, 0], ["Y", "2g", 0, 0, 0.2007], ["Y", "2g", 0, 0, 0.4029], ["Zn", "1d", 0.5, 0.5, 0.5], ["Al", "2h", 0.5, 0.5, 0.1002], ["Al", "2h", 0.5, 0.5, 0.3023]]}}, "notes_on_the_results": {"notes": ["The relaxed crystal is itself among the listed phases, one from Alexandria.", "No lower state came from starting with parallel or opposed spins."]}, "run_times": {"relaxation_and_ground_state": ["The learned potential PET-MAD, first guess at the structure, which DFT may not use (10 atoms): 13 s on 4 vCPUs (AMD EPYC).", "r²SCAN single point, 9 runs (10 atoms): from 7 s (162 k-points, light settings) to 19 s (144 k-points, spin-polarised, light settings) on 4 vCPUs (AMD EPYC), summing to 2.2 min.", "r²SCAN single point, 3 runs (20 atoms, spin-polarised, light settings): from 9 s to 18 s (both of those: 72 k-points) on 16 vCPUs (AMD EPYC), summing to 37 s.", "r²SCAN relaxation (10 atoms, 162 k-points, 4 steps): 7 s on 16 vCPUs (AMD EPYC).", "r²SCAN single point with band energies (10 atoms, 256 k-points, bands at 124 k-points): 7 s on 16 vCPUs (AMD EPYC).", "Together these used 23 vCPU-minutes."]}}